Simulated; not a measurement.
{"formula": "BaPt2S3", "space_group": "P4_12_12", "property": "self-trapping of a carrier as a small polaron", "of": {"carrier": "electron"}, "method": {"name": "r²SCAN supercell at one k-point, searched from several distortions in PBEsol, with the carrier's self-interaction avoided by taking its energy from an orbital of the distorted, neutral cell and its forces from a run with a twentieth of it", "program": "VASP 6.6.1, with our DFT code for the permittivities", "known_error": "In 34 cases in oxides and halides, of which only three were free holes, it agreed with measurement on whether a carrier traps itself."}, "notes": ["A starting distortion around a single atom was calculated for Pt, and for no other element.", "The values leave out spin–orbit coupling.", "The remaining notes are on the crystal's structure and ground state.", "The gap in r²SCAN is typically 20 to 30% too narrow, by our tests."], "caution": "Some of these results are doubtful; see the notes after them.", "structure": {"cell": {"a": 6.815, "c": 12.387}, "sites": [["Ba", "4a", 0.1768, 0.1768, 0], ["Pt", "8b", 0.0062, 0.25, 0.3749], ["S", "4a", 0.7444, 0.7444, 0], ["S", "8b", 0.165, 0.256, 0.7461]], "relaxed_in": "r²SCAN", "starting_structure": "a measured one from the Crystallography Open Database"}, "values": {"trapping_energy_eV": 0.0}, "ground_state": {"method": "r²SCAN", "program": "our DFT code", "energy_above_hull_meV_per_atom": 0, "magnetic_order": "none"}, "notes_on_the_results": {"notes": ["The supercell has 48 atoms, and its images lie 9.6 Å apart. In that cell, at one mean-value k-point, away from Γ, VASP relaxed two starting distortions with PBEsol, in which none bound the electron, and then the likeliest of them with r²SCAN. In r²SCAN, at that k-point, the undistorted cell's lowest empty orbital is 67% on Pt and 29% on S, counting only what lies within spheres about the atoms, which would miss much of it if it is s-like.", "No self-trapped electron was found. From the likeliest starting structure it spread too far to count as localised in both functionals, even when the forces that it exerts on the atoms were artificially increased. So the trapping energy is given as 0. A large polaron, wider than the cell, isn't ruled out.", "Another form of this crystal is 4 meV per atom lower, so this one may be unstable to a distortion that this supercell can't hold."]}, "run_times": {"this_property": ["Our DFT code, r²SCAN single point (24 atoms, 16 k-points): 16 s on 4 vCPUs (AMD EPYC).", "Our DFT code, r²SCAN DFPT Γ-point phonons, permittivity and Born charges with their ground state (24 atoms, 36 k-points, further k-points of its own for the field's response): 3.7 min on 16 vCPUs (AMD EPYC).", "pydefect, finite-size charge corrections: 4 s on 4 vCPUs (AMD EPYC)."]}}